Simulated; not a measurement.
{"material": "Two layers of PtS₂, antiparallel, with added electrons or holes", "series": ["Two layers of PtS₂, antiparallel: the density of added electrons changes"], "method": "Plane-wave PAW DFT in VASP, for free-standing layers, in r²SCAN+rVV10, rev-vdW-DF2, rev-vdW-DF2 with spin–orbit coupling and LDA at 400 eV and 27×27 k-points. Each method's structures were relaxed with no field or carriers, and their atoms are held, so only the electrons respond. Electrons are added, or for a negative density taken away, with Fermi–Dirac fillings at 300 K and a truncated Coulomb interaction. So their field is the same on both sides, as between two distant, equal gates. A point is null where that field would pull the electrons out into the vacuum. Energies are the electrons' free energies. There is no magnetism, and spin–orbit coupling only where it's named, though it can decide which valleys the carriers fill. VASP's BRMIX warning comes at the first mixing, since the runs start from neutral atoms. With added holes or electrons, the band edge is also sought between the k-points, every 0.02 Å⁻¹ along the lines of symmetry. Each layer's type of structure is assumed, and it may never have been made in that form. The FFT grids are set by hand, so that compared runs share them, and VASP warns wherever one is under its accurate size.", "definitions": "A stacking's letters are its planes' sites from the bottom, with capitals for the anions and a space between layers. Two layers are parallel if the sites run the same way from the first plane of each to its second. In the eclipsed stacking the facing anions lie over each other, and the hollow ones are a third and two thirds of the cell's long diagonal from it. The bridge lies midway between the hollows. The second hollow is the first's mirror image, with the opposite steps. The potential's step is the electrostatic potential in the vacuum above less that below, and so is positive where the dipole points up. With carriers, each side's sloping potential is carried on to the plane midway between the outermost atoms. Each list runs over the stated points.", "known_errors": ["Against measurements, r²SCAN+rVV10's mean absolute error, as a share of their mean, is 38% for the steps of MoS₂'s and WSe₂'s bilayers with up to 5×10¹² carriers/cm² (Deb et al., arXiv:2206.12215; 9 values, mostly too high; 82% in changes between like cases, with 8 of 13 the right way; mark missed). The marks are our own, and were set beforehand. In rev-vdW-DF2 with spin–orbit coupling the error is 52%, with 13 of those changes the right way. Those devices had one gate, where this calculation has two, and their authors warn that the probe underestimates the step under a gate.", "With the atoms held, the lattice's own response is missing."], "added_electrons_1e13_per_cm2": [-3, -1, -0.3, 0, 0.3, 1, 3], "first hollow (AbC AcB)": {"potential's_step_mV": {"r²SCAN+rVV10": [82.0, 90.7, 94.1, 95.7, 90.9, 81.1, 59.6], "LDA": [130.7, 136.7, 138.7, 139.9, 136.7, 129.6, 111.0]}, "carriers'_share_on_each_layer_from_the_bottom": {"r²SCAN+rVV10": [[0.54, 0.46], [0.54, 0.46], [0.54, 0.46], null, [0.4, 0.6], [0.41, 0.59], [0.42, 0.58]], "LDA": [[0.55, 0.45], [0.55, 0.45], [0.55, 0.45], null, [0.4, 0.6], [0.4, 0.6], [0.41, 0.59]]}, "Fermi_level_over_the_carriers'_band_edge_meV": {"r²SCAN+rVV10": [17.0, 50.0, 82.0, null, -59.0, -25.0, 12.0], "LDA": [10.0, 44.0, 76.0, null, -56.0, -21.0, 17.0]}}, "energies_meV_per_cell": {"the bridge over the first hollow (AbC AcB)": {"r²SCAN+rVV10": [23.68, 22.9, 22.55, 22.4, 22.35, 22.23, 21.8], "LDA": [31.09, 30.48, 30.2, 30.07, 29.91, 29.53, 28.57]}}, "r²SCAN+rVV10_structure_of_the_first_hollow": {"cell_A": [[3.0547, -1.7636, 0.0], [3.0547, 1.7636, 0.0], [0.0, 0.0, 23.0]], "fractional_positions": {"S": "0.0000 0.0000 0.3281; 0.6667 0.6667 0.4364; 0.0000 0.0000 0.5635; 0.3333 0.3333 0.6720", "Pt": "0.3333 0.3333 0.3824; 0.6667 0.6667 0.6176"}}, "run_times": ["r²SCAN+rVV10 relaxation in VASP, 3 runs (3 to 6 atoms): 111 to 285 s each on 8 vCPUs (AMD EPYC).", "r²SCAN+rVV10 relaxation in VASP (6 atoms): 301 s on 16 vCPUs (AMD EPYC).", "r²SCAN+rVV10 single point and bands with carriers in VASP, 6 runs (6 atoms): 100 to 173 s each on 32 vCPUs (AMD EPYC, Intel Xeon).", "r²SCAN+rVV10 single point with carriers in VASP, 8 runs (6 atoms): 94 to 580 s each on 32 vCPUs (AMD EPYC, Intel Xeon).", "rev-vdW-DF2 relaxation in VASP, 3 runs (3 to 6 atoms): 74 to 284 s each on 8 vCPUs (AMD EPYC).", "rev-vdW-DF2 single point and bands with carriers in VASP, 6 runs (6 atoms): 103 to 262 s each on 16 vCPUs (AMD EPYC).", "rev-vdW-DF2 single point with carriers in VASP (6 atoms): 80 s on 16 vCPUs (AMD EPYC).", "rev-vdW-DF2 single point with carriers in VASP, 7 runs (6 atoms): 85 to 140 s each on 32 vCPUs (AMD EPYC, Intel Xeon).", "rev-vdW-DF2 single point and bands with carriers and spin–orbit coupling in VASP, 6 runs (6 atoms): 257 to 766 s each on 32 vCPUs (AMD EPYC, Intel Xeon).", "rev-vdW-DF2 single point with carriers and spin–orbit coupling in VASP, 8 runs (6 atoms): 337 to 1,093 s each on 32 vCPUs (AMD EPYC, Intel Xeon).", "LDA relaxation in VASP, 3 runs (3 to 6 atoms): 38 to 231 s each on 8 vCPUs (AMD EPYC, Intel Xeon).", "LDA single point and bands with carriers in VASP, 6 runs (6 atoms): 91 to 122 s each on 16 vCPUs (AMD EPYC).", "LDA single point with carriers in VASP (6 atoms): 94 s on 16 vCPUs (AMD EPYC).", "LDA single point with carriers in VASP, 7 runs (6 atoms): 57 to 114 s each on 32 vCPUs (AMD EPYC)."]}